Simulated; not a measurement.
{"material": "GaN/Al₀.₄₃₇₅Ga₀.₅₆₂₅N on GaN(10−10)", "family": "junctions of wurtzite nitrides and oxides", "design": {"substrate": "GaN", "face": "10-10", "first": "GaN", "second": "Al0.4375Ga0.5625N"}, "junction": "GaN/Al₀.₄₃₇₅Ga₀.₅₆₂₅N on GaN(10−10)", "substrate": "GaN", "face": "10-10", "method": "VASP. Each layer is strained to the substrate's lattice and relaxed in r²SCAN+rVV10. Its band edges are HSE06's, plus the shift that spin–orbit coupling gives the valence edge in r²SCAN. A superlattice of the two, relaxed in r²SCAN, lines them up. An alloy's conduction edge is the centre of its lowest unfolded valley.", "check_against_measurements": {"summary": "Against ten measured wurtzite junctions, all with GaN or ZnO as one side, changes in the barrier for holes were worse than predicting none. That comes from ScAlN on GaN, which missed a second-hand value (Jin et al., 2020, as quoted by Lonergan et al., 2026) by 0.79 eV. Our DFT code gives the same barrier within 0.01, and the cause is unchecked. Scandium was left out of these rules after that was seen. The other nine missed by 0.07 on average, where their measured barriers average only 0.11 and none is over 0.25, so they miss the bar too. Of four barriers for electrons, two came out at about half the measured value, and one at over twice it. Larger barriers are unchecked, and the gaps weren't scored.", "properties": {"barrier for electrons": {"bar": "missed, with only four measured junctions against the six needed, which were 0.18 eV off on barriers that average 0.33", "least_change_taken_as_resolved": "0.35 eV"}, "barrier for holes": {"bar": "missed, with an error in a change of 0.25 eV, or 0.09 without one junction with scandium, where predicting no change has 0.17 and the bar is half of that", "least_change_taken_as_resolved": "0.35 eV"}}, "failed": {"barrier for holes, counting one junction with scandium, which was then left out of the family": "an error in a change of 0.25 eV, against a bar of 0.09 and 0.17 for predicting no change"}}, "limits": "The atoms are at rest and the interfaces abrupt. Each layer is taken as coherent and uniform, whether or not it could be grown so. This method's gaps are mostly too small, by up to about 0.3 eV in cubic III–V compounds, 0.5 in cubic II–VI ones and 0.9 in ZnO, so it can close a narrow gap that is really open. An alloy's small cell can split its top valence bands without any strain, which lifts its valence edge. The small cell also mixes the valleys, so the conduction edge can lie 0.3 eV above the cell's lowest level, and is then uncertain by about 0.1.", "definition": "A barrier is the step in energy that a carrier meets in passing from the first layer into the second, as the mean of the superlattice's two interfaces. For electrons it is the second layer's conduction edge less the first's, and for holes the first layer's valence edge less the second's.", "barriers_eV": {"HSE06": {"electrons": 0.424, "holes": 0.262}, "HSE06 with spin–orbit coupling": {"electrons": 0.424, "holes": 0.264}}, "alignment_as_calculated": "of type I, with both carriers in the first layer, though its smaller barrier is near enough to zero for the method's error to change the type", "first_layer": {"material": "GaN", "cell": "four atoms", "unstrained_a_by_Vegards_law_A": 3.182, "mean_strain_in_plane_percent": 0.0, "strain_along_growth_axis_percent": -0.0, "mean_tensile_stress_in_plane_GPa": 0.0, "mean_bond_lengths_A": {"Ga–N": 1.947}, "band_gap_eV": {"HSE06": 3.224, "HSE06 with spin–orbit coupling": 3.222}, "HSE06_valleys_above_conduction_edge_eV": {"Γ": [-0.0], "U": [2.18, 2.18, 2.18], "K": [3.11], "M": [3.15, 3.15, 3.15]}, "r2SCAN_splitting_of_top_two_valence_bands_eV": 0.004, "structure_before_relaxing": {"cell_A": [[5.181, 0.0, 0.0], [0.0, 3.182, 0.0], [0.0, -1.591, 2.756]], "symbols": ["Ga", "N", "Ga", "N"], "positions_A": [[1.295, 0.0, 1.837], [3.238, 0.0, 1.837], [3.886, 1.591, 0.919], [0.648, 1.591, 0.919]]}, "structure_after_relaxing": {"cell_A": [[5.181, 0.0, 0.0], [0.0, 3.182, 0.0], [0.0, -1.591, 2.756]], "symbols": ["Ga", "N", "Ga", "N"], "positions_A": [[1.291, 0.0, 1.837], [3.243, 0.0, 1.837], [3.881, 1.591, 0.919], [0.652, 1.591, 0.919]]}}, "second_layer": {"material": "Al0.4375Ga0.5625N", "cell": "one special quasirandom structure of 32 atoms", "unstrained_a_by_Vegards_law_A": 3.147, "mean_strain_in_plane_percent": 1.46, "strain_along_growth_axis_percent": -0.86, "mean_tensile_stress_in_plane_GPa": 5.8, "mean_bond_lengths_A": {"Al–N": 1.906, "Ga–N": 1.957}, "band_gap_eV": {"HSE06": 3.91, "HSE06 with spin–orbit coupling": 3.911}, "HSE06_valleys_above_conduction_edge_eV": {"Γ": [0.0], "U": [1.65, 1.59, 1.66], "K": [2.19], "M": [2.68, 2.4, 2.69]}, "r2SCAN_splitting_of_top_two_valence_bands_by_strain_and_the_cells_low_symmetry_eV": 0.127, "structure_before_relaxing": {"cell_A": [[10.362, 0.0, 0.0], [0.0, 6.364, 0.0], [0.0, -3.182, 5.404]], "symbols": ["Al", "N", "Al", "N", "Al", "N", "Al", "N", "Ga", "N", "Ga", "N", "Ga", "N", "Al", "N", "Ga", "N", "Ga", "N", "Ga", "N", "Ga", "N", "Al", "N", "Ga", "N", "Ga", "N", "Al", "N"], "positions_A": [[1.295, 0.0, 1.801], [3.238, 0.0, 1.801], [3.886, 1.591, 0.901], [0.648, 1.591, 0.901], [1.295, -1.591, 4.503], [3.238, -1.591, 4.503], [3.886, 0.0, 3.602], [0.648, 0.0, 3.602], [1.295, 3.182, 1.801], [3.238, 3.182, 1.801], [3.886, 4.773, 0.901], [0.648, 4.773, 0.901], [1.295, 1.591, 4.503], [3.238, 1.591, 4.503], [3.886, 3.182, 3.602], [0.648, 3.182, 3.602], [6.476, 0.0, 1.801], [8.419, 0.0, 1.801], [9.067, 1.591, 0.901], [5.829, 1.591, 0.901], [6.476, -1.591, 4.503], [8.419, -1.591, 4.503], [9.067, 0.0, 3.602], [5.829, 0.0, 3.602], [6.476, 3.182, 1.801], [8.419, 3.182, 1.801], [9.067, 4.773, 0.901], [5.829, 4.773, 0.901], [6.476, 1.591, 4.503], [8.419, 1.591, 4.503], [9.067, 3.182, 3.602], [5.829, 3.182, 3.602]]}, "structure_after_relaxing": {"cell_A": [[10.362, 0.0, 0.0], [0.0, 6.364, 0.0], [0.0, -3.182, 5.404]], "symbols": ["Al", "N", "Al", "N", "Al", "N", "Al", "N", "Ga", "N", "Ga", "N", "Ga", "N", "Al", "N", "Ga", "N", "Ga", "N", "Ga", "N", "Ga", "N", "Al", "N", "Ga", "N", "Ga", "N", "Al", "N"], "positions_A": [[1.313, 0.004, 1.8], [3.228, 0.035, 1.809], [3.868, 1.59, 0.9], [0.694, 1.557, 0.89], [1.31, -1.597, 4.5], [3.24, -1.597, 4.494], [3.854, -0.005, 3.604], [0.705, -0.036, 3.595], [1.307, 3.18, 1.805], [3.271, 3.148, 1.814], [3.887, 4.775, 0.907], [0.678, 4.808, 0.932], [1.305, 1.602, 4.494], [3.276, 1.597, 4.454], [3.881, 3.188, 3.605], [0.614, 3.222, 3.63], [6.456, 0.008, 1.803], [8.415, 0.004, 1.794], [9.077, 1.593, 0.902], [5.786, 1.627, 0.929], [6.457, -1.592, 4.501], [8.429, -1.624, 4.473], [9.091, -0.006, 3.606], [5.762, -0.002, 3.615], [6.459, 3.174, 1.806], [8.385, 3.175, 1.83], [9.064, 4.767, 0.907], [5.854, 4.738, 0.931], [6.466, 1.591, 4.491], [8.444, 1.621, 4.468], [9.063, 3.185, 3.598], [5.79, 3.184, 3.575]]}}, "superlattice_before_relaxing": {"cell_A": [[10.362, 0.0, 0.0], [0.0, 6.364, 0.0], [0.0, 0.0, 21.83]], "symbols": ["Ga", "N", "Ga", "N", "Ga", "N", "Ga", "N", "Ga", "N", "Ga", "N", "Ga", "N", "Ga", "N", "Ga", "N", "Ga", "N", "Ga", "N", "Ga", "N", "Ga", "N", "Ga", "N", "Ga", "N", "Ga", "N", "Ga", "N", "Ga", "N", "Ga", "N", "Ga", "N", "Ga", "N", "Ga", "N", "Ga", "N", "Ga", "N", "Ga", "N", "Ga", "N", "Ga", "N", "Ga", "N", "Ga", "N", "Ga", "N", "Ga", "N", "Ga", "N", "Al", "N", "Al", "N", "Al", "N", "Al", "N", "Ga", "N", "Ga", "N", "Ga", "N", "Al", "N", "Ga", "N", "Ga", "N", "Ga", "N", "Ga", "N", "Al", "N", "Ga", "N", "Ga", "N", "Al", "N", "Al", "N", "Al", "N", "Al", "N", "Al", "N", "Ga", "N", "Ga", "N", "Ga", "N", "Al", "N", "Ga", "N", "Ga", "N", "Ga", "N", "Ga", "N", "Al", "N", "Ga", "N", "Ga", "N", "Al", "N"], "positions_A": [[1.291, 0.0, 1.837], [3.243, -0.0, 1.837], [3.881, 1.591, 0.919], [0.652, 1.591, 0.919], [1.291, 4.773, 4.593], [3.243, 4.773, 4.593], [3.881, 6.364, 3.674], [0.652, 0.0, 3.674], [1.291, 3.182, 7.348], [3.243, 3.182, 7.348], [3.881, 4.773, 6.43], [0.652, 4.773, 6.43], [1.291, 1.591, 10.104], [3.243, 1.591, 10.104], [3.881, 3.182, 9.185], [0.652, 3.182, 9.186], [1.291, 3.182, 1.837], [3.243, 3.182, 1.837], [3.881, 4.773, 0.919], [0.652, 4.773, 0.919], [1.291, 1.591, 4.593], [3.243, 1.591, 4.593], [3.881, 3.182, 3.674], [0.652, 3.182, 3.674], [1.291, 0.0, 7.348], [3.243, -0.0, 7.348], [3.881, 1.591, 6.43], [0.652, 1.591, 6.43], [1.291, 4.773, 10.104], [3.243, 4.773, 10.104], [3.881, 6.364, 9.185], [0.652, -0.0, 9.186], [6.472, 0.0, 1.837], [8.424, -0.0, 1.837], [9.062, 1.591, 0.919], [5.833, 1.591, 0.919], [6.472, 4.773, 4.593], [8.424, 4.773, 4.593], [9.062, 6.364, 3.674], [5.833, 0.0, 3.674], [6.472, 3.182, 7.348], [8.424, 3.182, 7.348], [9.062, 4.773, 6.43], [5.833, 4.773, 6.43], [6.472, 1.591, 10.104], [8.424, 1.591, 10.104], [9.062, 3.182, 9.185], [5.833, 3.182, 9.186], [6.472, 3.182, 1.837], [8.424, 3.182, 1.837], [9.062, 4.773, 0.919], [5.833, 4.773, 0.919], [6.472, 1.591, 4.593], [8.424, 1.591, 4.593], [9.062, 3.182, 3.674], [5.833, 3.182, 3.674], [6.472, 0.0, 7.348], [8.424, -0.0, 7.348], [9.062, 1.591, 6.43], [5.833, 1.591, 6.43], [6.472, 4.773, 10.104], [8.424, 4.773, 10.104], [9.062, 6.364, 9.185], [5.833, -0.0, 9.186], [1.313, 0.004, 12.823], [3.228, 0.035, 12.831], [3.868, 1.59, 11.923], [0.694, 1.557, 11.913], [1.31, 4.767, 15.522], [3.24, 4.767, 15.516], [3.854, 6.359, 14.627], [0.705, 6.328, 14.617], [1.307, 3.18, 12.828], [3.271, 3.148, 12.836], [3.887, 4.775, 11.93], [0.678, 4.808, 11.954], [1.305, 1.602, 15.517], [3.276, 1.597, 15.477], [3.881, 3.188, 14.628], [0.614, 3.222, 14.653], [6.456, 0.008, 12.826], [8.415, 0.004, 12.816], [9.077, 1.593, 11.925], [5.786, 1.627, 11.952], [6.457, 4.772, 15.523], [8.429, 4.74, 15.495], [9.091, 6.358, 14.628], [5.762, 6.362, 14.638], [6.459, 3.174, 12.828], [8.385, 3.175, 12.852], [9.064, 4.767, 11.93], [5.854, 4.738, 11.953], [6.466, 1.591, 15.513], [8.444, 1.621, 15.49], [9.063, 3.185, 14.621], [5.79, 3.184, 14.598], [1.313, 3.186, 18.227], [3.228, 3.217, 18.235], [3.868, 4.772, 17.326], [0.694, 4.739, 17.317], [1.31, 1.585, 20.926], [3.24, 1.585, 20.92], [3.854, 3.177, 20.03], [0.705, 3.146, 20.021], [1.307, 6.362, 18.231], [3.271, 6.33, 18.24], [3.887, 1.593, 17.334], [0.678, 1.626, 17.358], [1.305, 4.784, 20.921], [3.276, 4.779, 20.881], [3.881, 0.006, 20.032], [0.614, 0.04, 20.057], [6.456, 3.19, 18.229], [8.415, 3.186, 18.22], [9.077, 4.775, 17.328], [5.786, 4.809, 17.355], [6.457, 1.59, 20.927], [8.429, 1.558, 20.899], [9.091, 3.176, 20.032], [5.762, 3.18, 20.042], [6.459, 6.356, 18.232], [8.385, 6.357, 18.256], [9.064, 1.585, 17.334], [5.854, 1.556, 17.357], [6.466, 4.773, 20.917], [8.444, 4.803, 20.894], [9.063, 0.003, 20.025], [5.79, 0.002, 20.002]]}, "superlattice_after_relaxing": {"cell_A": [[10.362, 0.0, 0.0], [0.0, 6.364, 0.0], [0.0, 0.0, 21.83]], "symbols": ["Ga", "N", "Ga", "N", "Ga", "N", "Ga", "N", "Ga", "N", "Ga", "N", "Ga", "N", "Ga", "N", "Ga", "N", "Ga", "N", "Ga", "N", "Ga", "N", "Ga", "N", "Ga", "N", "Ga", "N", "Ga", "N", "Ga", "N", "Ga", "N", "Ga", "N", "Ga", "N", "Ga", "N", "Ga", "N", "Ga", "N", "Ga", "N", "Ga", "N", "Ga", "N", "Ga", "N", "Ga", "N", "Ga", "N", "Ga", "N", "Ga", "N", "Ga", "N", "Al", "N", "Al", "N", "Al", "N", "Al", "N", "Ga", "N", "Ga", "N", "Ga", "N", "Al", "N", "Ga", "N", "Ga", "N", "Ga", "N", "Ga", "N", "Al", "N", "Ga", "N", "Ga", "N", "Al", "N", "Al", "N", "Al", "N", "Al", "N", "Al", "N", "Ga", "N", "Ga", "N", "Ga", "N", "Al", "N", "Ga", "N", "Ga", "N", "Ga", "N", "Ga", "N", "Al", "N", "Ga", "N", "Ga", "N", "Al", "N"], "positions_A": [[1.296, 0.005, 1.83], [3.248, 0.001, 1.83], [3.876, 1.589, 0.895], [0.68, 1.593, 0.872], [1.297, 4.772, 4.586], [3.249, 4.772, 4.591], [3.886, 6.365, 3.669], [0.659, 0.003, 3.669], [1.296, 3.181, 7.349], [3.248, 3.179, 7.353], [3.885, 4.773, 6.433], [0.659, 4.772, 6.427], [1.305, 1.588, 10.112], [3.266, 1.592, 10.153], [3.885, 3.177, 9.193], [0.661, 3.178, 9.192], [1.297, 3.177, 1.83], [3.25, 3.181, 1.827], [3.887, 4.774, 0.909], [0.658, 4.771, 0.924], [1.297, 1.592, 4.591], [3.249, 1.592, 4.59], [3.888, 3.181, 3.667], [0.658, 3.179, 3.668], [1.297, 0.001, 7.346], [3.249, 0.003, 7.354], [3.887, 1.591, 6.429], [0.658, 1.592, 6.428], [1.294, 4.777, 10.102], [3.247, 4.773, 10.102], [3.885, 6.37, 9.195], [0.659, 0.004, 9.182], [6.477, 0.003, 1.844], [8.433, 0.003, 1.842], [9.078, 1.586, 0.914], [5.832, 1.587, 0.926], [6.476, 4.773, 4.594], [8.43, 4.772, 4.59], [9.069, 6.365, 3.677], [5.838, 0.0, 3.679], [6.477, 3.182, 7.345], [8.43, 3.182, 7.343], [9.068, 4.773, 6.426], [5.838, 4.774, 6.431], [6.466, 1.596, 10.111], [8.423, 1.594, 10.098], [9.068, 3.18, 9.178], [5.838, 3.182, 9.178], [6.476, 3.179, 1.838], [8.433, 3.178, 1.83], [9.065, 4.777, 0.921], [5.842, 4.776, 0.931], [6.477, 1.591, 4.594], [8.429, 1.592, 4.591], [9.068, 3.181, 3.67], [5.84, 3.182, 3.675], [6.476, 0.001, 7.35], [8.429, 0.0, 7.345], [9.068, 1.591, 6.426], [5.838, 1.59, 6.43], [6.476, 4.769, 10.1], [8.432, 4.77, 10.092], [9.067, 6.367, 9.182], [5.839, 0.001, 9.19], [1.308, -0.0, 12.83], [3.223, 0.036, 12.837], [3.877, 1.591, 11.944], [0.666, 1.556, 11.958], [1.304, 4.766, 15.527], [3.233, 4.767, 15.517], [3.849, 6.358, 14.631], [0.698, 6.324, 14.622], [1.3, 3.185, 12.833], [3.265, 3.147, 12.845], [3.881, 4.773, 11.94], [0.672, 4.81, 11.949], [1.298, 1.6, 15.518], [3.271, 1.597, 15.479], [3.874, 3.188, 14.633], [0.608, 3.225, 14.659], [6.449, 0.004, 12.819], [8.406, 0.001, 12.813], [9.063, 1.599, 11.931], [5.789, 1.63, 11.945], [6.451, 4.772, 15.523], [8.422, 4.741, 15.499], [9.083, 6.358, 14.627], [5.757, 6.361, 14.634], [6.455, 3.176, 12.828], [8.375, 3.18, 12.86], [9.061, 4.765, 11.929], [5.846, 4.734, 11.941], [6.461, 1.592, 15.512], [8.44, 1.622, 15.493], [9.057, 3.187, 14.625], [5.783, 3.184, 14.597], [1.307, 3.187, 18.225], [3.223, 3.22, 18.23], [3.863, 4.771, 17.323], [0.688, 4.739, 17.319], [1.297, 1.587, 20.916], [3.216, 1.584, 20.868], [3.849, 3.181, 20.023], [0.696, 3.147, 20.015], [1.301, 6.361, 18.234], [3.265, 6.326, 18.234], [3.881, 1.592, 17.334], [0.673, 1.625, 17.36], [1.3, 4.778, 20.921], [3.272, 4.779, 20.882], [3.876, 0.001, 20.022], [0.607, 0.036, 20.06], [6.449, 3.19, 18.233], [8.408, 3.186, 18.228], [9.071, 4.775, 17.333], [5.78, 4.808, 17.356], [6.464, 1.585, 20.92], [8.43, 1.555, 20.907], [9.085, 3.179, 20.041], [5.758, 3.18, 20.051], [6.454, 6.355, 18.231], [8.379, 6.357, 18.261], [9.059, 1.586, 17.338], [5.85, 1.556, 17.357], [6.462, 4.778, 20.921], [8.437, 4.807, 20.907], [9.058, 0.001, 20.029], [5.783, 0.001, 19.998]]}, "run_times": ["r²SCAN+rVV10 relaxation of a strained layer in VASP, 2 runs (4 to 32 atoms): 87 to 814 s each on 16 vCPUs (AMD EPYC, Intel Xeon).", "r²SCAN and HSE06 levels of a strained layer in VASP, 2 runs (4 to 32 atoms): 257 to 2,300 s each on 16 vCPUs (AMD EPYC).", "r²SCAN levels of a strained layer, without and with spin–orbit coupling, in VASP, 2 runs (4 to 32 atoms): 47 to 978 s each on 16 vCPUs (AMD EPYC).", "r²SCAN relaxation of the superlattice in VASP (128 atoms): 1,130 s on 60 vCPUs (Intel Xeon)."]}